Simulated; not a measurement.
{"formula": "MnGa4", "space_group": "Im-3m", "property": "the elastic constants, and the bulk, shear and Young's moduli, in a hybrid", "method": {"name": "small strains in a hybrid, starting from the crystal as relaxed in PBE0", "program": "dft", "run_in": "PBE0", "in_general": "The crystal is strained slightly along each independent direction, in the hybrid that relaxed it and its own magnetic order. Each cell's atoms are relaxed on a coarse k-mesh, and r²SCAN's change of stress on a fine one corrects for that, except in a magnetic or correlated insulator, or where a strain nearly closes r²SCAN's gap. The moduli are Hill's means at 0 K. The DFT code relaxes the crystal and each strained cell's atoms, and gives the stresses. Our own scripts combine them and fit the constants.", "caveats": ["Those differ slightly, which adds to the error of any difference between the runs, and can by itself fail a check."]}, "caution": "Some of these results are doubtful; see the notes after them.", "structure": {"cell": {"a": 5.641}, "sites": [["Mn", "2a", 0, 0, 0], ["Ga", "8c", 0.25, 0.25, 0.25]], "relaxed_in": "PBE0", "starting_structure": "a calculated one from the Materials Project"}, "values": {"bulk_modulus_in_GPa": null, "shear_modulus_in_GPa": null, "Young's_modulus_in_GPa": null}, "notes_on_the_results": {"notes": ["There are no reliable elastic constants in PBE0. A strained cell lies 4.3 meV per atom lower than it would if its stress were linear in the strain, so the stresses give no reliable elastic constants. That can happen where a strain lets an open shell's orbitals or spins settle into another state, or where the crystal is near an instability.", "A linear fit to the stresses all the same gives, in GPa, C₁₁ = 115, C₁₂ = 47.0, C₄₄ = 65.6 (atoms relaxed under strains of about 2%). Hill's mean of those gives a bulk modulus of 69.6 GPa and a shear modulus of 50.3 GPa. These numbers may be far off, and don't count as results."]}, "run_times": {"this_calculation": ["r²SCAN relaxation in a fixed cell for the elastic constants, 3 runs (10 atoms, 10×10×10 k-mesh, spin-polarised, 3 steps): 55 s to 3.5 min each on 16 vCPUs (Intel Xeon), summing to 7.0 min.", "PBE0 relaxation in a fixed cell for the elastic constants, 3 runs (10 atoms, 32 k-points, spin-polarised): from 2.3 min (3 steps) to 7.7 min (5 steps) on 16 vCPUs (Intel Xeon), summing to 15 min.", "r²SCAN single point for the elastic constants, 5 runs (10 atoms, spin-polarised): from 10 s (32 k-points) to 15 s (54 k-points) on 4 vCPUs (Intel Xeon), summing to 65 s.", "r²SCAN single point for the elastic constants, 3 runs (10 atoms, 10×10×10 k-mesh, spin-polarised): 52 to 89 s each on 16 vCPUs, summing to 3.3 min.", "PBE0 single point for the elastic constants, 2 runs (10 atoms, 54 k-points, spin-polarised): 1.8 to 2.6 min each on 16 vCPUs.", "Together these used 8.0 vCPU-hours."]}}